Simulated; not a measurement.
{"molecule": "RuEt(CO)2", "what": "How dicarbonyl(ethyl)ruthenium ionises, takes up an electron and breaks into ions, in the gas", "formula": "C4H5O2Ru", "ligands": {"Et": "ethyl", "CO": "carbonyl"}, "about": "Each species is calculated as one molecule in vacuum, in its lowest form found. Molecules are chosen to fill series, and some have never been made.", "note": "RuEt(CO)2 has 1 further Ru–H contact at a bonding distance (1.87 Å).", "series": ["The ions of Ru(CO)2X, in the gas", "The ions of RuEt(CO)ₙ, in the gas", "Ions by the loss of X from Ru(CO)2X, in the gas", "Ions by the loss of Et from RuEt(CO)ₙ, in the gas", "Ions by the loss of CO from Ru(CO)2X, in the gas"], "method": {"program": "PySCF 2.15.1, with density fitting. Our own code converges most of its orbitals, by direct minimisation, moves the atoms, and does some of its sums in a faster order.", "structures": "Relaxed in ωB97X-D3(BJ) and def2-TZVP (def2-SVP on C and H past 12 atoms), with core potentials beyond Kr, and with diffuse s and p functions for an anion. Differences of its forces gave the harmonic vibrations. Hirshfeld's charges and spins rest on spherical, spin-restricted Hartree–Fock atoms in their ground configurations, with fractional fillings.", "search": "A neutral's shapes, conformers and spins were searched with the learned potential OrbMol-v2, and then with DFT. Each ion was relaxed in its likely spins, first in def2-SVP, from the neutral's structure, from forms that the potential proposed and, with up to 8 atoms, from stretched and bent ones. It's the lowest form that any start reached, even if its bonds changed. Other isomers weren't searched for, and may lie lower. For RuEt(CO)2⁺, a low form with other bonds that the search had passed over was then tried in ωB97M-V. Whatever its spin, such a further form is given only if, with the shared terms, it's over 0.05 eV below the first in ωB97M-V, and below it in another functional too.", "energies": "Differences of single points on those structures, with all electrons and scalar relativity (X2C), in x2c-TZVPPall with diffuse s, p and d functions (on H, x2c-TZVPall with a diffuse s). Each electronic state is the lowest found in ωB97X-D3(BJ), and the other methods start from it. Open shells are unrestricted, and so is a singlet where that was found to lower it. The main method is ωB97M-V, whose VV10 term is added after convergence, and B2GP-PLYP is a double hybrid. Each species has the spin that is lowest in ωB97M-V, unless all three other functionals put another lower. PBE0, and r²SCAN more so, tend to spread a hole or an extra electron too widely, which makes such ions too stable. An anion counts only if it holds its electron, in ωB97M-V and at its own structure, since the energy of one that doesn't depends on the basis.", "CCSD(T)": "On BHandHLYP's determinant of the same state, in x2c-QZVPPall with diffuse s to f functions (on H, x2c-TZVPPall with diffuse s and p). The empty orbitals are cut to the natural ones with fillings over about 10⁻⁴, and MP2 adds the rest. The valence is correlated, with the outer core of groups 1 to 12 and the filled d shell of groups 13 and 14. It isn't extrapolated to a complete basis.", "shared_terms": "Every method's value includes the same spin–orbit shift, from two-component X2C with Boettger's screening, in a split-valence basis, with 30% exact and 70% non-collinear Slater exchange, whose spin part is scaled where a transition metal's spin would otherwise change. In tests that scaling itself lowered a state by up to 0.14 eV (2% of an ionisation energy), and which states had it isn't recorded. The shift can also miss much of a degenerate level's lowering, which matters most in small radicals of heavy metals. Adiabatic values and thresholds are for 0 K, with the same unscaled zero-point energies. Vertical ones have none. An affinity is positive where the anion lies below the neutral.", "neutrals_whose_search_was_refined_in_PBE0-D3(BJ)_in_dft": ["RuEt(CO)2", "Ru(CO)2", "C2H5", "CO"]}, "checks_against_measurements": ["On 24 measured vertical ionisation energies of transition metals' compounds (d⁰ and d¹⁰ halides and oxides, metallocenes and two carbonyls), ωB97M-V is off by a mean of 0.22 eV (2.3%), which passes the limit of 5% that was set beforehand, as do its trends. It had no case like this one, so this counts as unchecked.", "On 23 measured adiabatic ionisation energies of transition metals' compounds (small oxides, carbonyls, Cp compounds and three monofluorides), ωB97M-V is off by a mean of 0.22 eV (2.9%), which passes the limit of 5% that was set beforehand, as do its trends. It had no case like this one, so this counts as unchecked.", "On 36 measured adiabatic electron affinities of transition metals' compounds (mostly oxides and carbonyls, with only two halides), ωB97M-V is off by a mean of 0.20 eV (9.8%), which passes the limit of 12% that was set beforehand, as do its trends. It had no case like this one, so this counts as unchecked.", "On 14 measured vertical detachment energies (two thirds of them of metal halides' closed-shell anions), ωB97M-V is off by a mean of 0.13 eV (2.7%), but that is too few to judge. It gave no value for 1 more. Its mean signed error is -2.0%, and its largest is 0.22 eV. Its differences between related molecules are 17% off, and 5 of the 5 that are clearly not zero have the right sign. The other methods' mean errors are PBE0-D3(BJ) 11.1% on 14, r²SCAN-D4 15.0% on 14, B2GP-PLYP-D3(BJ) 5.4% on 14, CCSD(T) 1.2% on 14.", "On 16 measured thresholds of dissociative ionisation (of halomethanes, three hydrides and three carbonyls), ωB97M-V is off by a mean of 0.25 eV (2.1%), which passes the limit of 3% that was set beforehand, as do its trends. It had no case like this one, so this counts as unchecked.", "Vertical affinities and the other thresholds have no check of their own."], "check_of_the_search": "120 of these molecules, of up to 25 atoms, were drawn at random and calculated again from other starts, with twice the search. Of 63 main-group ones, 59 kept their ionisation energies and adiabatic affinity within 0.05 eV (about 0.5% of an ionisation energy), and in 1 a value changed by over 0.2 eV or only one search found the ion. Of 57 with a transition metal, 54 kept their ionisation energies and adiabatic affinity within 0.05 eV (about 0.5% of an ionisation energy), and in none a value changed by over 0.2 eV or only one search found the ion.", "check_in_a_second_code": "Psi4 1.11 repeated ωB97M-V's single points for 56 small molecules drawn at random, from its own first guess and with no search for the electronic state. Of 99 adiabatic ionisation energies and affinities, 88 agree within 0.02 eV (about 0.2% of an ionisation energy, or 1% of an affinity), and 9 differ by over 0.1 eV. In 8 of those Psi4's total energies are the higher, as they would be if it stopped in a higher state. The median difference is 0.3 meV. ", "doubts": ["Some of these results are doubtful; see the notes after them."], "ionisation": {"vertical_ionisation_energy": {"eV": {"ωB97M-V": 8.34, "PBE0-D3(BJ)": 8.43, "r²SCAN-D4": 8.54, "B2GP-PLYP-D3(BJ)": 8.6, "CCSD(T)": 8.44}, "agreement": "They agree on its sign, and span 0.26 eV (3% of ωB97M-V's).", "of_which_eV": {"spin–orbit": -0.01}}, "adiabatic_ionisation_energy": {"eV": {"ωB97M-V": 6.99, "PBE0-D3(BJ)": 7.06, "r²SCAN-D4": 7.07, "B2GP-PLYP-D3(BJ)": 7.01, "CCSD(T)": 6.96}, "agreement": "They agree on its sign, and span 0.11 eV (2% of ωB97M-V's).", "of_which_eV": {"zero-point": 0.05, "spin–orbit": 0.01}}, "the_ion's_relaxation_from_the_neutral's_structure_in_ωB97M-V_eV": -1.42, "the_orbital_that_is_emptied_in_ωB97M-V": {"percent_on": {"Ru 4d": 84, "O 2p": 7, "C 2p": 6}, "rms_radius_Å": 1.4, "without_that_electron_it_is_a": "triplet"}}, "attachment": {"vertical_electron_affinity": {"eV": {"ωB97M-V": 1.35, "PBE0-D3(BJ)": 1.41, "r²SCAN-D4": 1.53, "B2GP-PLYP-D3(BJ)": 1.96, "CCSD(T)": 1.74}, "agreement": "They agree on its sign, and span 0.61 eV (45% of ωB97M-V's).", "of_which_eV": {"spin–orbit": -0.01}}, "adiabatic_electron_affinity": {"eV": {"ωB97M-V": 1.5, "PBE0-D3(BJ)": 1.61, "r²SCAN-D4": 1.75, "B2GP-PLYP-D3(BJ)": 2.15, "CCSD(T)": 1.94}, "agreement": "They agree on its sign, and span 0.65 eV (43% of ωB97M-V's).", "of_which_eV": {"zero-point": 0.03, "spin–orbit": -0.01}}, "anion's_vertical_detachment_energy": {"eV": {"ωB97M-V": 1.73, "PBE0-D3(BJ)": 1.76, "r²SCAN-D4": 1.84, "B2GP-PLYP-D3(BJ)": 2.27, "CCSD(T)": 2.07}, "agreement": "They agree on its sign, and span 0.54 eV (31% of ωB97M-V's).", "of_which_eV": {"spin–orbit": -0.01}}, "the_ion's_relaxation_from_the_neutral's_structure_in_ωB97M-V_eV": -0.12, "the_extra_electron's_orbital_in_the_relaxed_anion_in_ωB97M-V": {"percent_on": {"Ru 4d": 77, "Ru 5s": 19}, "rms_radius_Å": 1.4, "without_that_electron_it_is_a": "doublet"}}, "breaking": {"a_threshold_is": "The least energy that an electron has to bring, for two parts at rest in their lowest forms. An ion can appear later than that, since no barrier or rate of breaking is calculated, and attachment happens only at the molecule's resonances, which aren't calculated either. A negative threshold means that the step gives out energy. To break a bond into neutrals or an ion pair, an electron usually has to excite the molecule first, which can take several eV more than the energy given. Only the breaks that are listed were calculated, and another, such as one within a ligand or the loss of H2 or HX, may need less.", "breaks": [{"parts": [{"species": "Ru(CO)2", "name": "dicarbonylruthenium", "spins": {"Ru(CO)2": "singlet", "Ru(CO)2⁺": "doublet", "Ru(CO)2⁻": "doublet"}, "in_ωB97M-V_eV": {"adiabatic ionisation energy": 7.21, "adiabatic electron affinity": 1.18}}, {"species": "C2H5", "name": "ethyl radical", "spins": {"C2H5": "doublet", "C2H5⁺": "singlet", "C2H5⁻": "singlet"}, "in_ωB97M-V_eV": {"adiabatic ionisation energy": 7.99, "adiabatic electron affinity": -0.24}}], "thresholds": [{"bond dissociation energy at 0 K": "RuEt(CO)2 → Ru(CO)2 + C2H5", "eV": {"ωB97M-V": 2.62, "PBE0-D3(BJ)": 2.55, "r²SCAN-D4": 2.45, "B2GP-PLYP-D3(BJ)": 2.38, "CCSD(T)": 2.49}, "agreement": "They agree on its sign, and span 0.24 eV (9% of ωB97M-V's).", "of_which_eV": {"zero-point": -0.13, "spin–orbit": 0.01}}, {"dissociative ionisation": "e⁻ + RuEt(CO)2 → Ru(CO)2⁺ + C2H5 + 2 e⁻", "eV": {"ωB97M-V": 9.83, "PBE0-D3(BJ)": 9.99, "r²SCAN-D4": 10.05, "B2GP-PLYP-D3(BJ)": 10.2, "CCSD(T)": 10.12}, "agreement": "They agree on its sign, and span 0.37 eV (4% of ωB97M-V's).", "of_which_eV": {"zero-point": -0.13, "spin–orbit": 0.0}, "dissociation_energy_of_RuEt(CO)2⁺_into_these_in_ωB97M-V_eV": 2.85}, {"dissociative ionisation": "e⁻ + RuEt(CO)2 → Ru(CO)2 + C2H5⁺ + 2 e⁻", "eV": {"ωB97M-V": 10.62, "PBE0-D3(BJ)": 10.71, "r²SCAN-D4": 10.74, "B2GP-PLYP-D3(BJ)": 10.47, "CCSD(T)": 10.58}, "agreement": "They agree on its sign, and span 0.27 eV (3% of ωB97M-V's).", "of_which_eV": {"zero-point": -0.1, "spin–orbit": 0.01}, "dissociation_energy_of_RuEt(CO)2⁺_into_these_in_ωB97M-V_eV": 3.63}, {"dissociative attachment": "e⁻ + RuEt(CO)2 → Ru(CO)2⁻ + C2H5", "eV": {"ωB97M-V": 1.44, "PBE0-D3(BJ)": 1.18, "r²SCAN-D4": 0.95, "B2GP-PLYP-D3(BJ)": 1.01, "CCSD(T)": 1.16}, "agreement": "They agree on its sign, and span 0.49 eV (34% of ωB97M-V's).", "of_which_eV": {"zero-point": -0.18, "spin–orbit": 0.0}, "dissociation_energy_of_RuEt(CO)2⁻_into_these_in_ωB97M-V_eV": 2.95}, {"dissociative attachment": "e⁻ + RuEt(CO)2 → Ru(CO)2 + C2H5⁻", "eV": {"ωB97M-V": 2.87, "PBE0-D3(BJ)": 2.94, "r²SCAN-D4": 2.89, "B2GP-PLYP-D3(BJ)": 2.72, "CCSD(T)": 2.71}, "agreement": "They agree on its sign, and span 0.23 eV (8% of ωB97M-V's).", "of_which_eV": {"zero-point": -0.17, "spin–orbit": 0.01}, "dissociation_energy_of_RuEt(CO)2⁻_into_these_in_ωB97M-V_eV": 4.37}, {"ion pair": "e⁻ + RuEt(CO)2 → Ru(CO)2⁻ + C2H5⁺ + e⁻", "eV": {"ωB97M-V": 9.44, "PBE0-D3(BJ)": 9.34, "r²SCAN-D4": 9.24, "B2GP-PLYP-D3(BJ)": 9.1, "CCSD(T)": 9.25}, "agreement": "They agree on its sign, and span 0.34 eV (4% of ωB97M-V's).", "of_which_eV": {"zero-point": -0.14, "spin–orbit": 0.0}}]}, {"parts": [{"species": "RuEt(CO)", "name": "carbonyl(ethyl)ruthenium", "spins": {"RuEt(CO)": "doublet", "RuEt(CO)⁺": "singlet", "RuEt(CO)⁻": "singlet"}, "in_ωB97M-V_eV": {"adiabatic ionisation energy, to RuEt(CO)⁺ (rearranged)": 6.94, "adiabatic electron affinity": 0.69}, "notes": ["RuEt(CO) has 1 further Ru–H contact at a bonding distance (1.97 Å).", "RuEt(CO)⁺ has 1 stretched or broken C–H bond (2.14 Å)."]}, {"species": "CO", "name": "carbon monoxide", "spins": {"CO": "singlet", "CO⁺": "doublet"}, "in_ωB97M-V_eV": {"adiabatic ionisation energy": 14.21}, "notes": ["No form of CO⁻ was found that holds its electron and lies less than 1 eV above CO, in ωB97X-D3(BJ) and without zero-point energy."]}], "thresholds": [{"bond dissociation energy at 0 K": "RuEt(CO)2 → RuEt(CO) + CO", "eV": {"ωB97M-V": 1.73, "PBE0-D3(BJ)": 2.02, "r²SCAN-D4": 2.15, "B2GP-PLYP-D3(BJ)": 1.96, "CCSD(T)": 1.82}, "agreement": "They agree on its sign, and span 0.42 eV (24% of ωB97M-V's).", "of_which_eV": {"zero-point": -0.09, "spin–orbit": -0.01}}, {"dissociative ionisation": "e⁻ + RuEt(CO)2 → RuEt(CO)⁺ (rearranged) + CO + 2 e⁻", "eV": {"ωB97M-V": 8.67, "PBE0-D3(BJ)": 9.05, "r²SCAN-D4": 9.08, "B2GP-PLYP-D3(BJ)": 8.94, "CCSD(T)": 8.72}, "agreement": "They agree on its sign, and span 0.41 eV (5% of ωB97M-V's).", "of_which_eV": {"zero-point": -0.1, "spin–orbit": 0.01}, "dissociation_energy_of_RuEt(CO)2⁺_into_these_in_ωB97M-V_eV": 1.69}, {"dissociative ionisation": "e⁻ + RuEt(CO)2 → RuEt(CO) + CO⁺ + 2 e⁻", "eV": {"ωB97M-V": 15.95, "PBE0-D3(BJ)": 15.99, "r²SCAN-D4": 15.98, "B2GP-PLYP-D3(BJ)": 15.99, "CCSD(T)": 15.82}, "agreement": "They agree on its sign, and span 0.17 eV (1% of ωB97M-V's).", "of_which_eV": {"zero-point": -0.09, "spin–orbit": -0.01}, "dissociation_energy_of_RuEt(CO)2⁺_into_these_in_ωB97M-V_eV": 8.96}, {"dissociative attachment": "e⁻ + RuEt(CO)2 → RuEt(CO)⁻ + CO", "eV": {"ωB97M-V": 1.04, "PBE0-D3(BJ)": 1.25, "r²SCAN-D4": 1.21, "B2GP-PLYP-D3(BJ)": 0.67, "CCSD(T)": 0.66}, "agreement": "They agree on its sign, and span 0.59 eV (57% of ωB97M-V's).", "of_which_eV": {"zero-point": -0.13, "spin–orbit": -0.01}, "dissociation_energy_of_RuEt(CO)2⁻_into_these_in_ωB97M-V_eV": 2.55}, {"ion pair": "e⁻ + RuEt(CO)2 → RuEt(CO)⁻ + CO⁺ + e⁻", "eV": {"ωB97M-V": 15.26, "PBE0-D3(BJ)": 15.23, "r²SCAN-D4": 15.04, "B2GP-PLYP-D3(BJ)": 14.7, "CCSD(T)": 14.66}, "agreement": "They agree on its sign, and span 0.60 eV (4% of ωB97M-V's).", "of_which_eV": {"zero-point": -0.12, "spin–orbit": -0.01}}]}], "notes": ["In ωB97M-V the lowest dissociative ionisation here is e⁻ + RuEt(CO)2 → RuEt(CO)⁺ (rearranged) + CO + 2 e⁻, at 8.67 eV. It's the lowest in the other methods too.", "Of the thresholds given, the lowest whose ion keeps its own bonds is e⁻ + RuEt(CO)2 → Ru(CO)2⁺ + C2H5 + 2 e⁻, at 9.83 eV.", "In ωB97M-V the lowest dissociative attachment here is e⁻ + RuEt(CO)2 → RuEt(CO)⁻ + CO, at 1.04 eV. Another is lower in PBE0-D3(BJ) and r²SCAN-D4."]}, "structures": [{"species": "RuEt(CO)2", "spin": "doublet", "⟨S²⟩_in_ωB97M-V": 0.75, "in_ωB97X-D3(BJ)": {"parts": [{"part": "Ru", "count": 1, "Hirshfeld_charge_e": 0.31, "Hirshfeld_spin": 0.98}, {"part": "Et", "count": 1, "distances_Å": {"Ru–C": 2.088}, "Hirshfeld_charge_e": -0.11, "Hirshfeld_spin": 0.02}, {"part": "CO", "count": 1, "distances_Å": {"Ru–C": 1.865}, "Hirshfeld_charge_e": -0.09, "Hirshfeld_spin": 0.01}, {"part": "CO", "count": 1, "distances_Å": {"Ru–C": 1.925}, "Hirshfeld_charge_e": -0.12, "Hirshfeld_spin": -0.01}], "angles_degrees": {"C–Ru–C": [94, 101, 165]}, "zero_point_energy_eV": 2.208, "atoms_Å": "Ru 0.000 0.000 0.000; C -0.262 -1.701 -1.592; C 1.108 -1.405 -1.075; H -0.655 -2.685 -1.340; H -1.110 -1.012 -1.114; H -0.419 -1.489 -2.649; H 1.561 -2.207 -0.496; H 1.801 -1.010 -1.815; C 1.355 0.825 0.981; O 2.197 1.322 1.573; C -1.400 1.094 0.743; O -2.227 1.744 1.187"}}, {"species": "RuEt(CO)2⁺", "spin": "singlet", "spins_relaxed": ["singlet", "triplet"], "starts_relaxed": {"by the learned potential": 29, "by DFT": 4}, "in_ωB97X-D3(BJ)": {"parts": [{"part": "Ru", "count": 1, "Hirshfeld_charge_e": 0.56}, {"part": "Et", "count": 1, "distances_Å": {"Ru–C": 2.001}, "Hirshfeld_charge_e": 0.22}, {"part": "CO", "count": 1, "distances_Å": {"Ru–C": 1.901}, "Hirshfeld_charge_e": 0.11}, {"part": "CO", "count": 1, "distances_Å": {"Ru–C": 1.835}, "Hirshfeld_charge_e": 0.11}], "angles_degrees": {"C–Ru–C": [88, 93, 103]}, "zero_point_energy_eV": 2.255, "atoms_Å": "Ru 0.000 0.000 0.000; C -0.856 -1.814 -1.242; C 0.065 -1.999 -0.067; H -1.862 -2.199 -1.089; H -1.067 -0.689 -1.459; H -0.449 -2.140 -2.199; H -0.323 -2.573 0.768; H 1.085 -2.304 -0.315; C 1.131 0.432 1.466; O 1.795 0.619 2.357; C -1.413 0.021 1.171; O -2.279 -0.008 1.896"}}, {"species": "RuEt(CO)2⁻", "spin": "singlet", "spins_relaxed": ["singlet", "triplet"], "starts_relaxed": {"by the learned potential": 25, "by DFT": 3}, "in_ωB97X-D3(BJ)": {"parts": [{"part": "Ru", "count": 1, "Hirshfeld_charge_e": 0.01}, {"part": "Et", "count": 1, "distances_Å": {"Ru–C": 2.125}, "Hirshfeld_charge_e": -0.33}, {"part": "CO", "count": 1, "distances_Å": {"Ru–C": 1.806}, "Hirshfeld_charge_e": -0.31}, {"part": "CO", "count": 1, "distances_Å": {"Ru–C": 1.841}, "Hirshfeld_charge_e": -0.36}], "angles_degrees": {"C–Ru–C": [90, 108, 162]}, "zero_point_energy_eV": 2.178, "atoms_Å": "Ru 0.000 0.000 0.000; C -0.146 -2.294 -0.579; C 0.913 -1.458 -1.248; H 0.235 -3.097 0.057; H -0.812 -1.708 0.185; H -0.909 -2.693 -1.251; H 1.933 -1.756 -1.004; H 0.779 -1.350 -2.324; C 0.846 1.574 -0.260; O 1.383 2.598 -0.419; C -1.115 0.807 1.223; O -1.835 1.295 2.003"}}], "notes_on_the_results": {"doubts": ["ωB97M-V is 0.60 eV from CCSD(T) for e⁻ + RuEt(CO)2 → RuEt(CO)⁻ + CO⁺ + e⁻ (and over 0.35 eV for the vertical electron affinity, the adiabatic electron affinity and 1 more threshold), so the main value is unsure.", "The triplet of RuEt(CO)⁺ lies too close to its singlet to be sure of its spin.", "The triplet of RuEt(CO)⁻ lies too close to its singlet to be sure of its spin."]}, "run_times": ["ωB97X-D3(BJ) relaxations of a neutral species, with its vibrations, and its single points in four functionals and with spin–orbit coupling, and its ions at that structure, its Hartree–Fock orbitals and its dipole in small fields, in PySCF (12 atoms): 1,474 s on 8 vCPUs (AMD EPYC).", "CCSD(T) in a quadruple-zeta basis, in PySCF, 6 runs (12 atoms): 341 to 2,857 s each on 32 vCPUs (AMD EPYC).", "search over the ions' shapes, conformers and spins, with the learned potential OrbMol-v2, 4 runs (5 to 12 atoms): 17 to 93 s each on 4 vCPUs (AMD EPYC).", "ωB97X-D3(BJ) relaxations of a cation, with its vibrations, and its single points in four functionals and with spin–orbit coupling, in PySCF (12 atoms): 996 s on 8 vCPUs (Intel Xeon).", "ωB97X-D3(BJ) relaxations of an anion, with its vibrations, and its single points in four functionals and with spin–orbit coupling, in PySCF (12 atoms): 1,344 s on 8 vCPUs (AMD EPYC).", "ωB97X-D3(BJ) relaxations of a cation, with its vibrations, and its single points in four functionals and with spin–orbit coupling, in PySCF, 5 runs (2 to 12 atoms): 26 to 1,791 s each on 4 vCPUs (AMD EPYC).", "ωB97X-D3(BJ) relaxations of a neutral species, with its vibrations, and its single points in four functionals and with spin–orbit coupling, and its ions at that structure, its Hartree–Fock orbitals and its dipole in small fields, in PySCF, 4 runs (2 to 10 atoms): 21 to 1,900 s each on 4 vCPUs (AMD EPYC).", "CCSD(T) in a quadruple-zeta basis, in PySCF, 12 runs (5 to 10 atoms): 101 to 1,687 s each on 16 vCPUs (AMD EPYC, Intel Xeon).", "ωB97X-D3(BJ) relaxations of an anion, with its vibrations, and its single points in four functionals and with spin–orbit coupling, in PySCF, 3 runs (5 to 10 atoms): 101 to 2,653 s each on 4 vCPUs (AMD EPYC, Intel Xeon).", "CCSD(T) in a quadruple-zeta basis, in PySCF, 5 runs (2 to 7 atoms): 7 to 39 s each on 4 vCPUs (AMD EPYC).", "search over shapes, conformers and spins, with the learned potential OrbMol-v2 (10 atoms): 83 s on 4 vCPUs (AMD EPYC).", "ωB97X-D3(BJ) relaxations of an anion, in PySCF (2 atoms): 14 s on 4 vCPUs (AMD EPYC)."]}